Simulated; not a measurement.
{"formula": "La2Zn2O5", "space_group": "Pnma", "property": "point defect", "of": {"defect": "N on O's site", "site": ["O", "4c", 0.399, 0.25, 0.8775]}, "method": {"name": "r²SCAN supercell at one k-point, searched from several starting structures in PBEsol, relaxed in VASP, given its energies by single points in our DFT code, corrected for its size, and set against HSE06's band edges", "program": "VASP 6.6.1 for the supercells' structures, with our DFT code for their energies, our DFT code for the band edges and the permittivity, and pydefect 0.10.1 for the correction", "known_error": "Twenty-four acceptors' levels were 0.26 eV from measured ones on average, and mostly too deep, and localised holes were up to 0.8 eV too deep; formation energies were 0.5 eV off for Schottky and Frenkel pairs, nearly all in halides, and a like calculation of neutral oxygen vacancies was 0.8 eV off. All those tests but the oxygen vacancies' had VASP's energies for the supercells, and not our DFT code's. The cells weren't relaxed again in our DFT code, which would usually change the energies only slightly. A capture's relaxation and emission peak are more sensitive to that."}, "notes": ["Charges from +1 to −1 were calculated, in a supercell of 144 atoms whose images lie 11.4 Å apart. There, at one mean-value k-point, away from Γ, VASP relaxed twelve defect structures with PBEsol, and then, with r²SCAN, the best at each charge that the defect held. A relaxation stops, often at its first step in the second functional, once it is predicted to gain under 4 meV more in the first or 8 meV in the second, and that gain is counted. One that runs out of steps may have up to 50 meV left. The size correction (after Kumagai and Oba) uses a static permittivity of 23 to 27 by axis. Of three sites it is on the one that is lowest at a charge of −1, by 0.03 and 0.35 eV in PBEsol. Its other charges were started only there, and on another site its levels may differ.", "The remaining notes are on the crystal's structure and ground state.", "The gap of an oxide of Zn, Cd, In or tetravalent Sn in r²SCAN is often half the real one."], "caution": "Some of these results are doubtful; see the notes after them.", "values": {"host_band_gap_eV": 3.4, "stable_charges": [0, -1], "further_charges_may_be_stable": true, "transition_levels": [{"charges": "0/-1", "above_valence_band_eV": null, "below_conduction_band_eV": null}], "formation_energy_with_fermi_level_at_valence_band_top_eV": {"+1": null, "0": 2.98, "-1": 3.29}, "formation_energy_with_fermi_level_in_mid_gap_eV": 1.6, "growth_for_these_energies": {"favours_the_defect": "most", "chemical_potentials_from_elements_at_0_K_eV": {"N": -1.03, "O": -3.27}, "in_equilibrium_with": ["the phases into which the crystal would decompose, in its place", "N₂ gas at 1000 K and 1 bar", "elemental Zn", "solid ZnO from the Materials Project"]}, "unpaired_electrons": {"0": 1, "-1": 0}, "capture_of_a_carrier": {"charge_before": 0, "captures": "electron", "zero_phonon_line_eV": 3.08, "relaxation_energy_eV": 0.74, "mean_phonon_energy_meV": 51, "huang_rhys_factor": 14.6, "classical_barrier_to_nonradiative_capture_eV": 1.83, "emission_peak_if_radiative_eV": 2.33, "emission_width_at_300_K_eV": 0.53}}, "structure": {"cell": {"a": 5.545, "b": 15.868, "c": 5.682}, "sites": [["La", "8d", 0.0288, 0.1133, 0.4882], ["Zn", "4a", 0, 0, 0], ["Zn", "4c", 0.0439, 0.25, 0.9487], ["O", "4c", 0.399, 0.25, 0.8775], ["O", "8d", 0.0353, 0.6415, 0.9189], ["O", "8d", 0.2143, 0.5174, 0.2878]], "relaxed_in": "r²SCAN", "starting_structure": "a calculated one from the Alexandria database"}, "ground_state": {"method": "r²SCAN", "program": "our DFT code", "energy_above_hull_meV_per_atom": 52, "magnetic_order": "none"}, "notes_on_the_results": {"notes": ["Aligned by the mean electrostatic potential, HSE06's valence-band top lies 0.85 eV below r²SCAN's, and its conduction-band bottom 0.28 eV above r²SCAN's, whose gap is 2.26 eV with the supercell's settings. Unless it is said below, a deep level stays put while those edges move, so its depth changes by that edge's shift.", "The formation energies and levels are from single points in our DFT code with r²SCAN, at the same k-point, on the structures that VASP relaxed: the perfect cell's and the defect's at charges of +1, 0 and −1, and also as the trapped hole distorts it. The elements' energies are our DFT code's too, as the chemical potentials are. The structures, the spins, the orbitals that decide which states count and the relaxation that follows a capture are VASP's. So are r²SCAN's own gap and band edges above.", "At the level (0/−1) the hole is localised on a single N (one with 2 La and 2 Zn neighbours). Its energy is taken from the orbital that it empties, in the distorted cell with that orbital filled, since r²SCAN would spread it out, and moves with the valence-band top from r²SCAN to HSE06. It isn't known whether the defect can turn positive, since no starting structure put a second hole into the first one's distortion.", "At a charge of −1, it has 2 Zn at 1.95 Å and 2 La at 2.36 Å, where O had 2 Zn at 2.01 Å and 2 La at 2.41 Å. At a charge of 0 the defect has the localised hole. 56% of its orbital is on one N, with 22% in all on two La nearby. The N's 2 bonds to Zn, of 1.95 Å, lengthen by 0.03 Å, and its 2 bonds to La, of 2.36 Å, lengthen by 0.09 Å.", "At a charge of +1 it or the atoms near it can rearrange, but the best such structure that was found didn't come out stable: it has 1 O at 1.56 Å, 1 Zn at 1.96 Å and 2 La at 2.44 to 2.58 Å, where O had 2 Zn at 2.01 Å and 2 La at 2.41 Å (of which 1 Zn is now 3.88 Å away), and lies 1.4 Å off the site.", "These energies put the crystal 52 meV per atom above its competing phases of other formulas, so it is taken as level with them, which narrows the chemical potentials' range or fixes them.", "At a charge of 0 the defect can capture an electron from the conduction-band bottom, which frees 3.08 eV. The atoms then move, by 3.1 amu^½ Å in mass-weighted distance, and give 0.74 eV to phonons, so the emission peaks at 2.33 eV. Of that relaxation, 0.28 eV is the correction for the cell's size, mostly for the ions' polarisation beyond it. The motion and its forces are only those within the cell. By the forces that set off that motion, the phonons' mean energy is 51 meV, and so the Huang–Rhys factor is 15. That makes the band 0.46 eV wide at half its height in the cold, and 0.53 eV at 300 K. The two states' parabolas cross 1.8 eV up, which is the classical barrier to capture without light. Any error in HSE06's gap passes into these energies. Stiff modes rule the phonons' mean energy, so the Huang–Rhys factor is a lower bound. In our tests in GaN, this method's emission peaks were 0.15 to 0.9 eV too low.", "Whether the perfect crystal traps a hole as deeply isn't known.", "N₂ and O₂ are taken as no richer than at 1000 K and 1 bar, and all else is at 0 K. With the Fermi level less than 0.10 eV below the conduction-band bottom its energy is below zero, so it would form until it had pushed the Fermi level back. No growth is in equilibrium with so unstable a crystal. Its own atoms' chemical potentials are on average 0.05 eV higher than those that are used, and one element's may be many times that, which would shift the formation energies, but not the levels.", "Only the nearest neighbours are listed, so longer bonds may be left out. HSE06 often makes so wide a gap too narrow, by a few tenths of an eV or, in the widest, by over 2 eV, so levels may lie further from one edge or both than is given, and one just inside the true gap may be missed. The edges' error also passes into the formation energies of charged states, and of those with a shallow or localised carrier.", "With two or more holes, this defect may have a lower structure than the search found, since the atoms around it can then bond or move in more ways than were tried. So the values that this is likeliest to change aren't given, and the others are for the structures that were found."]}, "run_times": {"this_property": ["Our DFT code, r²SCAN single point (36 atoms, 18 k-points): 64 s on 4 vCPUs (AMD EPYC 7R43).", "Our DFT code, HSE06 single point (36 atoms, 18 k-points): 6.5 min on 16 vCPUs (AMD EPYC).", "Our DFT code, r²SCAN single point with band energies (36 atoms, 36 k-points, bands at 4 k-points): 33 s on 4 vCPUs (Intel Xeon 6975P-C).", "Our DFT code, r²SCAN DFPT Γ-point phonons, permittivity and Born charges with their ground state (36 atoms, 32 k-points, further k-points of its own for the field's response): 10 s on one H100 GPU.", "pydefect, finite-size charge corrections, 16 runs: 2 to 8 s each on 4 vCPUs, summing to 58 s.", "Our DFT code, r²SCAN single point, 5 runs (144 atoms, 1 k-point): from 52 s to 4.2 min (spin-polarised) on 4 vCPUs (Intel Xeon), summing to 11 min.", "Our DFT code, r²SCAN single point with band energies (36 atoms, 36 k-points, bands at 14 k-points): 28 s on 4 vCPUs (Intel Xeon).", "Its runs, timed or not, include those on the perfect crystal, and any on an element, but not those behind its hull of competing phases."]}}